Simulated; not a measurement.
{"formula": "NiTeSe", "space_group": "Pmn2_1", "property": "relaxed structure and formation energy", "method": {"name": "r²SCAN", "program": "dft", "known_error": "On magnetic metals in our tests, it missed measured formation enthalpies by 0.08 eV per atom and volumes by 2% on average. Its competing phases and elements may have used any of our builds. Put on one zero, their energies agreed within 0.13 meV per atom in nine of ten, but about one magnetic run in fifty ended in another state."}, "notes": ["A learned potential took the relaxation's first steps, and DFT finished it. No distortion of lower symmetry was looked for, except any that an order of spins or orbitals brings, so the crystal may be unstable against one.", "The hull is built from a list of measured and predicted phases of these elements, in the same method. Most of those were relaxed by a learned potential and then loosely by DFT, which in a few left the potential's cell as it was.", "In our tests the cohesive energies of 22 transition metals missed by 0.4 eV per atom on average, and a compound carries its elements' errors in proportion.", "The formation energy is relative to ferromagnetic fcc Ni, trigonal Te and trigonal Se.", "A non-collinear magnetic order, of which none was calculated, may be lower."], "caution": "Some of these results are doubtful; see the notes after them.", "values": {"formation_energy_eV_per_atom": -0.228, "energy_above_hull_meV_per_atom": 47, "cohesive_energy_eV_per_atom": 3.38, "band_gap_eV": 0.0, "states_at_fermi_level_per_eV_per_atom": 0.07, "unenhanced_sommerfeld_coefficient_mJ_per_K2_per_mol_of_atoms": 0.17, "density_g_per_cm3": 6.97, "volume_Å3_per_atom": 21.05, "magnetic_order": "antiferromagnetic", "kind_of_order_is_decided_in_this_method": true, "net_moment_μB_per_formula_unit": 0.0, "formation_energy_with_spin_orbit_eV_per_atom": -0.224, "band_gap_with_spin_orbit_eV": 0.0, "states_at_fermi_level_with_spin_orbit_per_eV_per_atom": null, "dimensions_of_bonding": 3, "is_polar": true, "nearest_neighbours_Å": {"Ni–Se": 2.55, "Te–Se": 2.61}, "neighbours": {"Ni": "3 Se at 2.55 Å and 3 Te (1 at 2.63 and 2 at 2.64 Å) [NiSe₃Te₃ octahedron, angles 83 to 99°]", "Te": "1 Se at 2.61 Å and 3 Ni (1 at 2.63 and 2 at 2.64 Å)", "Se": "3 Ni at 2.55 Å and 1 Te at 2.61 Å"}, "shortest_distances_of_other_pairs_Å": {"Ni–Ni": 3.88}, "lowest_mixture_of_other_formulas": [{"formula": "NiSe2", "space_group": "Pa-3", "share_of_atoms": 0.5, "formation_energy_eV_per_atom": -0.325, "structure_is_from": "the Materials Project"}, {"formula": "NiTe2", "space_group": "P-3m1", "share_of_atoms": 0.5, "formation_energy_eV_per_atom": -0.225, "structure_is_from": "the Materials Project"}], "energy_above_that_mixture_meV_per_atom": 47}, "measured": ["Measured on NiTeSe (kitkaite, hexagonal, P-3m1): density 7.19 g/cm³.", "Measured on NiTeSe (kitkaite, P-3m1): density 7.22 g/cm³ (calculated from X-ray cell)."], "structure": {"cell": {"a": 3.876, "b": 5.199, "c": 6.267}, "sites": [["Ni", "2a", 0, 0.2345, 0], ["Te", "2a", 0, 0.4526, 0.3785], ["Se", "2a", 0, 0.0467, 0.6249]], "relaxed_in": "r²SCAN", "before_relaxation": {"source": "a calculated one from the Alexandria database", "space_group": "Pmn2_1", "cell": {"a": 3.83, "b": 5.136, "c": 6.253}, "sites": [["Ni", "2a", 0, 0.2309, 0], ["Te", "2a", 0, 0.4678, 0.3709], ["Se", "2a", 0, 0.0311, 0.633]]}}, "notes_on_the_results": {"notes": ["The values with spin–orbit coupling rest on a further run, with no atom moved and the spins started along c. All the others leave it out. The states vary steeply with energy near the Fermi level, so their average can be far from the density at that level itself.", "The states at the Fermi level are averaged over about 0.1 eV. Its bands overlap so little that this average may be what gives it most of them, so they and the Sommerfeld coefficient are only rough.", "Through its 3 Se, Ni shares corners with 6 Ni (Ni–Se–Ni 99 to 120°). That count leaves out Te.", "Another structure of this formula, one from the Materials Project in space group P3m1, lies 39 meV per atom below the crystal. That structure has a formation energy of −0.267 eV per atom and 20.6 Å³ per atom, and is listed with 3 atoms in its primitive cell. On its own mesh of k-points, that structure's gap is zero in r²SCAN.", "Only some starts reach its moments, and DFT often gives such a metal moments that the real one lacks, so this one's may not be real.", "In its magnetic order, a distortion strains the crystal by up to 0.5% and shifts atoms by up to 0.05 Å, which is averaged out in the structure that is given.", "It has no gap, as the valence and conduction bands overlap, by at least 0.04 eV.", "With spin–orbit coupling it has no gap, as the valence and conduction bands overlap by at least 0.06 eV. Without it there is none, as they overlap by at least 0.04 eV. The two overlaps come from different k-points, so a change in them needn't all be the coupling's.", "Its bands, in r²SCAN, touch or overlap only slightly, and that functional can close a real gap."]}, "run_times": {"relaxation_and_ground_state": ["The learned potential PET-OMat, first guess at the structure, which DFT may not use (6 atoms): 8 s on 4 vCPUs (AMD EPYC).", "r²SCAN single point, 24 runs: from 11 s (6 atoms, 72 k-points, spin-polarised) to 45 s (12 atoms, 150 k-points, spin-polarised, light settings) on 4 vCPUs (Intel Xeon), summing to 9.0 min.", "r²SCAN single point, 14 runs (spin-polarised): from 6 s (12 atoms, 120 k-points, light settings) to 97 s (24 atoms, 192 k-points) on 16 vCPUs, summing to 5.6 min.", "r²SCAN relaxation (6 atoms, 320 k-points, 6 steps): 30 s on 4 vCPUs (Intel Xeon).", "r²SCAN relaxation, 7 runs (spin-polarised): from 21 s (6 atoms, 280 k-points, 7 steps) to 1.9 min (24 atoms, 80 k-points, 7 steps) on 16 vCPUs, summing to 5.6 min.", "r²SCAN single point with band energies, 3 runs (12 atoms, 384 k-points, spin-polarised): from 24 s (bands at 35 k-points) to 1.9 min (bands at 273 k-points) on 16 vCPUs, summing to 3.5 min.", "r²SCAN single point with density of states (12 atoms, 72 k-points, 576-point k-mesh for the density of states, spin-polarised): 62 s on 16 vCPUs (Intel Xeon).", "r²SCAN+SOC single point with density of states, 2 runs (12 atoms, 72 k-points, 576-point k-mesh for the density of states): 10 to 12 min each on 16 vCPUs (Intel Xeon).", "r²SCAN+SOC single point with band energies, 2 runs (12 atoms, 72 k-points, bands at 16 k-points): 69 to 76 s each on 16 vCPUs (Intel Xeon).", "Together these used 11 vCPU-hours."]}}